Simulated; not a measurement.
{"formula": "Ti2Mn3Ge", "space_group": "P6_3/mmc", "property": "magnetic ground state among collinear orders", "method": {"name": "r²SCAN", "program": "dft", "known_error": "On metals of V to Ni other than oxides and halides in our tests, it told rightly whether a magnet has a net moment or is an antiferromagnet in 82 of 96, made strong magnets' net moments 14% too large on average, and gave moments to 13 of 22 that have no magnetic order. Its competing phases and elements may have used any of our builds. Put on one zero, their energies agreed within 0.13 meV per atom in nine of ten, but about one magnetic run in fifty ended in another state."}, "notes": ["The moments are spins alone, and a site's is that within a sphere whose radius is about 0.4 of its atom's shortest bond.", "The polarisation is averaged over about 0.1 eV.", "Moments that are too large can reverse the polarisation's sign, as they do in iron.", "In our tests r²SCAN made most magnetic metals' net moments too large, a few by over half. A weak moment can be several times too large, and even a large one may not be real."], "caution": "Some of these results are doubtful; see the notes after them.", "values": {"magnetic_order": "ferrimagnetic", "kind_of_order_is_decided_in_this_method": false, "net_moment_μB_per_formula_unit": 1.05, "magnetisation_T": 0.14, "site_moments_μB": {"Ti": -0.68, "Mn": [2.62, -2.52]}, "spin_polarisation_at_fermi_level_percent": 29, "list_of_orders": [{"order": "Mn opposed to Ti (spins opposed in none of the Mn–Mn pairs at 2.42 Å, none at 2.61 Å, all of the Mn–Ti pairs at 2.80 Å and none of the Mn–Mn pairs at 4.20 Å) (1.0 μB on Ti)", "energy_meV_per_magnetic_atom": 0}, {"order": "spins opposed in none of the Mn–Mn pairs at 2.42 Å, 2/3 at 2.61 Å, all of the Mn–Ti pairs at 2.80 Å and 1/3 of the Mn–Mn pairs at 4.20 Å", "energy_meV_per_magnetic_atom": 25}, {"order": "spins opposed in 1/3 of the Mn–Mn pairs at 2.42 Å, 1/3 at 2.61 Å, 5/6 of the Mn–Ti pairs at 2.80 Å and 1/3 of the Mn–Mn pairs at 4.20 Å (0.9 μB on Ti)", "energy_meV_per_magnetic_atom": 28}, {"order": "the ground state's order (spins opposed in 2/3 of the Mn–Mn pairs at 2.42 Å, 2/3 at 2.61 Å, 2/3 of the Mn–Ti pairs at 2.80 Å and 2/3 of the Mn–Mn pairs at 4.20 Å)", "energy_meV_per_magnetic_atom": 41}]}, "structure": {"cell": {"a": 4.918, "c": 8.116}, "sites": [["Ti", "4f", "1/3", "2/3", 0.0634], ["Mn", "6h", 0.8271, 0.6542, 0.25], ["Ge", "2a", 0, 0, 0]], "relaxed_in": "r²SCAN", "starting_structure": "a calculated one from the Alexandria database"}, "ground_state": {"method": "r²SCAN", "program": "dft", "energy_above_hull_meV_per_atom": 59}, "notes_on_the_results": {"notes": ["By their coarse meshes of k-points, the list's energies can be several meV off.", "The magnetic order is undecided, since the runs disagree on how the lowest states rank. One of them has opposed spins and no net moment, and the values are for another. Spins are opposed in 2/3 of the Mn–Mn pairs at 2.37 Å and in 2/3 at 2.55 Å.", "This is the lowest state found from 71 collinear starts. The list's distances and energies, per Mn, are from rougher runs with fewer k-points, on the structure relaxed from parallel spins. With the two compared states relaxed and with the full k-points, this state lies 17.3 meV per Mn below the state that parallel spins led to. The order that is lowest in the list ends 17.3 meV per Mn above this one. Some spins of a parallel start turned over by themselves, so there is no relaxed parallel state to compare with. The list leaves out further states, from +28 up.", "In its magnetic order, a distortion strains the crystal by up to 2.0% and shifts atoms by up to 0.04 Å, which is averaged out in the structure that is given."]}}